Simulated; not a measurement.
{"guest": "F", "face": "Co(0001)", "about": "F in place of Co, from the face inwards. That bears on whether it gathers at the face of a growing film of Co, or is buried in it.", "method": "Plane-wave PAW DFT in VASP 6.6.1, with its usual datasets at 450 eV. rev-vdW-DF2 made the structures, from the proposals of the learned potential PET-MAD. RPBE, BEEF-vdW and r²SCAN+rVV10 are single points on those, with all lengths scaled to each one's own lattice. The face is an ideal one, in a small cell with no other defect, and energies are electronic unless they say otherwise. The slab is Co54, 10.0 Å thick with its lowest 18 atoms held, in a cell of 0.48 nm² by 23.5 Å. Its k-mesh is 3×3 for structures and 5×5 for energies, which are extrapolated from a Gaussian smearing of 0.2 eV, and have a dipole correction. The slab is a ferromagnet in every run, and rev-vdW-DF2's nonlocal term has its form for spin. Against rev-vdW-DF2's, lengths are +1.7% in RPBE, +1.2% in BEEF-vdW, -0.2% in r²SCAN+rVV10. The guest is counted from HF less ½ H2, in the gas, and the atom that it replaces from ferromagnetic solid Co.", "search": "One Co atom was replaced in each of 3 of its planes. At each site, PET-MAD relaxed 32 starts up to 1.5 Å off the site, and DFT the lowest one or two that stayed within 2.4 Å of it and left the other atoms on theirs. Any structure in which whole planes of the film had slid was set aside, even if lower, since these values are for the unfaulted film. The guest may be lower between the atoms, on top of the face, or where a neighbour has filled the site, none of which is sought here, and nor is any barrier.", "known_errors": ["Our check against measurements, mostly quoted ones, had only lone atoms in pure metals, with no halogen and only two on a lattice site. It added the interstitials' zero-point energies. For the deepest H's energy against the enthalpy of solution in the bulk, in 14 cases (H), rev-vdW-DF2 was off by a mean 0.11 eV (24% of their mean size), and by 21% in the changes between them, which met our mark. The first figure is 42% in RPBE, 52% in BEEF-vdW and 23% in r²SCAN+rVV10. For the face's state against the deepest, beside the enthalpy of segregation, in 15 cases (C, S, Si and H), rev-vdW-DF2 was off by a mean 0.29 eV (23% of their mean size), and by 56% in the changes between them, which missed our mark. The first figure is 25% in RPBE, 25% in BEEF-vdW and 30% in r²SCAN+rVV10. Those on a lattice site were off by 0.70 eV (50%) and 0.75 eV (79%), against measurements that we had marked beforehand as weak.", "In random samples, the differences between a case's states and tops moved by a mean 0.01 eV (1% of their mean size) and at most 0.10 eV, in 174 cases, with two more k-points each way in rev-vdW-DF2. Lone atoms' formation energies then moved by a mean 0.01 eV (1% of their mean size) and at most 0.14 eV, in 171 cases. The Bader charges' grid wasn't tested.", "Our DFT code, a second code with its own datasets, differed on the energies between states and tops by a mean 0.02 eV (1% of their mean size) and at most 0.14 eV, in 122 cases, and in r²SCAN+rVV10 by a mean 0.02 eV (1% of their mean size) and at most 0.15 eV, in 122 cases. It didn't repeat the formation energies.", "On lattice sites, a larger slab moved those differences in rev-vdW-DF2 by a mean 0.11 eV (13% of their mean size) and at most 0.53 eV, in 18 cases, and the formation energies by a mean 0.09 eV (5% of their mean size) and at most 0.59 eV, in 20 cases.", "Between the atoms, a larger slab moved those differences in rev-vdW-DF2 by a mean 0.08 eV (4% of their mean size) and at most 0.37 eV, in 9 cases, and the formation energies by a mean 0.05 eV (4% of their mean size) and at most 0.20 eV, in 9 cases.", "With three times the starts, on the same potential, 1 of 119 states and 1 of 15 tops were new or over 0.05 eV lower."], "sites": [{"site_under_the_outermost_atoms_Å": 0.0, "the_guest_lies": "beside or over the vacancy, rather than in it", "formation_energy_eV": {"rev-vdW-DF2": 0.44, "RPBE": 0.59, "BEEF-vdW": 0.36, "r²SCAN+rVV10": 0.24, "range": "0.35 eV, 86% of their mean size", "signs": "agree"}, "energy_over_that_at_4.0_Å_eV": {"rev-vdW-DF2": -2.81, "RPBE": -2.83, "BEEF-vdW": -2.8, "r²SCAN+rVV10": -2.68, "range": "0.15 eV, 5% of their mean size", "signs": "agree"}, "in_rev-vdW-DF2": {"move_off_the_site_Å": 2.07, "height_over_the_clean_face's_outermost_atoms_Å": 1.39, "nearest_neighbours_Å": {"Co": [1.95, 1.95]}, "bader_charge_e": -0.66, "largest_move_of_a_film_atom_Å": 0.07, "change_of_the_cell's_moment_μB": -0.9, "it_and_its_neighbours_Å": "F 0.00 0.00 1.39; Co -1.17 -0.80 0.05; Co 0.11 1.41 0.05"}}, {"site_under_the_outermost_atoms_Å": 1.9, "the_guest_lies": "in the site", "formation_energy_eV": {"rev-vdW-DF2": 3.28, "RPBE": 3.49, "BEEF-vdW": 3.23, "r²SCAN+rVV10": 3.0, "range": "0.49 eV, 15% of their mean size", "signs": "agree"}, "energy_over_that_at_4.0_Å_eV": {"rev-vdW-DF2": 0.04, "RPBE": 0.08, "BEEF-vdW": 0.07, "r²SCAN+rVV10": 0.08, "range": "0.04 eV, of values near zero", "signs": "agree"}, "in_rev-vdW-DF2": {"move_off_the_site_Å": 0.56, "height_over_the_clean_face's_outermost_atoms_Å": -1.38, "nearest_neighbours_Å": {"Co": [2.08, 2.08, 2.08]}, "bader_charge_e": -0.71, "largest_move_of_a_film_atom_Å": 0.1, "change_of_the_cell's_moment_μB": -0.5, "it_and_its_neighbours_Å": "F 0.00 0.00 -1.38; Co -1.32 -0.76 0.04; Co 1.32 -0.76 0.04; Co 0.00 1.52 0.04"}}, {"site_under_the_outermost_atoms_Å": 4.0, "the_guest_lies": "in the site", "formation_energy_eV": {"rev-vdW-DF2": 3.24, "RPBE": 3.42, "BEEF-vdW": 3.16, "r²SCAN+rVV10": 2.92, "range": "0.50 eV, 16% of their mean size", "signs": "agree"}, "in_rev-vdW-DF2": {"move_off_the_site_Å": 0.52, "height_over_the_clean_face's_outermost_atoms_Å": -3.57, "nearest_neighbours_Å": {"Co": [2.15, 2.15, 2.27, 2.27, 2.44, 2.58, 2.58]}, "bader_charge_e": -0.72, "largest_move_of_a_film_atom_Å": 0.07, "change_of_the_cell's_moment_μB": -0.5, "it_and_its_neighbours_Å": "F 0.00 0.00 -3.57; Co -1.27 0.40 -1.88; Co 1.27 0.40 -1.88; Co 1.28 1.83 -3.97; Co -1.28 1.83 -3.97; Co 0.00 -1.79 -1.91; Co 2.52 -0.34 -3.97; Co -2.52 -0.34 -3.97"}}], "run_times": ["rev-vdW-DF2 single points on a crystal at several volumes in VASP (2 atoms): 432 s on 16 vCPUs (AMD EPYC).", "RPBE single points on a crystal at several volumes in VASP (2 atoms): 76 s on 16 vCPUs (AMD EPYC).", "BEEF-vdW single points on a crystal at several volumes in VASP (2 atoms): 399 s on 16 vCPUs (AMD EPYC).", "r²SCAN+rVV10 single points on a crystal at several volumes in VASP (2 atoms): 214 s on 16 vCPUs (AMD EPYC).", "a search with the learned potential PET-MAD, 4 runs (54 atoms): 45 to 94 s each on 16 vCPUs (AMD EPYC).", "rev-vdW-DF2 relaxation of a slab in VASP, with the learned potential PET-MAD choosing the steps, 7 runs (54 atoms): 1,934 to 5,161 s each on 16 vCPUs (AMD EPYC).", "rev-vdW-DF2 single point on a slab in VASP, with Bader's charges by critic2, 5 runs (54 atoms): 1,381 to 7,813 s each on 16 vCPUs (AMD EPYC, Intel Xeon).", "RPBE, BEEF-vdW and r²SCAN+rVV10 single points on a slab in VASP, 4 runs (54 atoms): 6,927 to 9,694 s each on 16 vCPUs (AMD EPYC, Intel Xeon).", "rev-vdW-DF2 relaxation of a molecule, and its single points in four functionals, in VASP, 2 runs (2 atoms): 132 to 278 s each on 16 vCPUs (AMD EPYC, Intel Xeon)."]}